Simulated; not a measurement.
{"formula": "Sr8As5Cl", "space_group": "I-4", "property": "orbital make-up of the electronic states", "method": {"name": "r²SCAN+rVV10, with Löwdin's projections of the states", "program": "our DFT code", "known_error": "In our tests on 61 crystals, our DFT code and VASP agreed within 0.05 eV on a centre and 1 point on a share nine times in ten, but another choice of orbitals often changes a share by 10 to 60% of itself, and typically moves a centre by 0.1 eV, or by 0.3 for an early metal's d and 0.7 for a metal's p."}, "notes": ["Our DFT code projects the states on free atoms' orbitals, made orthogonal by Löwdin's method, and our own script averages over energy, so counts and shares are approximate.", "A shell's centre is the mean energy of the middle 80% of its filled states, over all its element's atoms, and its marks are the means around their 10% and 90% points. Its count includes its share of the bonds, so a formally empty shell has one too.", "Energies are from the valence-band top, and states are counted down to −17 eV. A shell may have gaps between its marks, so its centre is a mean and needn't be a level. Weight in a distant band can pull a mark far out, and the centre too.", "The shares of the highest filled and the lowest empty state are means over any states that are degenerate with them. Those within 0.3 eV can differ, since a flatter band nearby can outweigh that state.", "The rest of the states lies in shells that aren't named, such as most elements' outer s, or in no orbital, as between the atoms. At the lowest empty state it is so large that the named shells are a poor description. Most metals' empty p shells aren't projected on, so their neighbours' counts and shares take in part of that weight.", "The empty d shell of Sr is projected on for the shares, and not for the counts.", "The d shell of Sr is wide enough to take in part of the neighbours' states, so its weight in the filled states can be too high.", "The remaining notes are on the crystal's structure and ground state.", "The gap in r²SCAN+rVV10 is typically 20 to 30% too narrow, by our tests."], "values": {"filled_shells": {"As 4s": {"electrons_per_atom": 1.8, "centre_eV": -9.19, "lower_mark_eV": -9.4, "upper_mark_eV": -9.0}, "As 4p": {"electrons_per_atom": 5.0, "centre_eV": -1.14, "lower_mark_eV": -2.1, "upper_mark_eV": -0.4}, "Cl 3p": {"electrons_per_atom": 5.7, "centre_eV": -5.52, "lower_mark_eV": -5.6, "upper_mark_eV": -5.4}}, "shares_within_0.3_eV_of_the_valence_band_top_percent": {"As 4p": 75, "Sr 4d": 21, "the rest": 3}, "shares_within_0.3_eV_of_the_conduction_band_bottom_percent": {"Sr 4d": 68, "As 4s": 5, "As 4p": 3, "the rest": 24}, "shares_of_the_highest_filled_state_percent": {"As 4p": 80, "Sr 4d": 16, "Cl 3p": 1, "the rest": 3}, "shares_of_the_lowest_empty_state_percent": {"Sr 4d": 45, "As 4s": 12, "the rest": 42}}, "structure": {"cell": {"a": 9.406, "c": 9.428}, "sites": [["Sr", "8g", 0.0702, 0.1744, 0.3055], ["Sr", "8g", 0.0713, 0.3116, 0.9307], ["As", "2a", 0, 0, 0], ["As", "8g", 0.1319, 0.2488, 0.6189], ["Cl", "2c", 0, 0.5, 0.25]], "relaxed_in": "r²SCAN+rVV10", "starting_structure": "a calculated one from the Alexandria database"}, "ground_state": {"method": "r²SCAN+rVV10", "program": "our DFT code", "energy_above_hull_meV_per_atom": 0, "magnetic_order": "none"}, "run_times": {"this_property": ["Our DFT code, r²SCAN+rVV10 single point with density of states, 2 runs (14 atoms, 4×4×4 k-mesh, 9×9×9 k-mesh for the density of states): 90 s to 1.9 min each on 16 vCPUs (Intel Xeon).", "Of these, the runs added for the analysis of the shells (methods run: r²SCAN+rVV10) used 31 vCPU-minutes.", "Of these, the runs added for the analysis of the band edges (methods run: r²SCAN+rVV10) used 24 vCPU-minutes.", "A calculation may also rest on runs that weren't added for it."]}}